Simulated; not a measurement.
{"formula": "Hf2FeNiBi2", "space_group": "I-42d", "property": "band gap", "method": {"name": "HSE06, without phonons or spin–orbit coupling, but for the values that name the coupling", "program": "dft", "known_error": "In our tests on eight compounds of Cr, Fe, Co or Ni without moments, HSE06's gap was always wider than the measured one, by 0.5 to 2.3 eV, about as much as it lay above plain r²SCAN's."}, "notes": ["HSE06's band edges were sought on its k-mesh, at points where the ground state's bands lie at or near their edges, and where its own levels pointed to a narrower gap. So a place that symmetry doesn't fix is usually taken from those bands, and is only rough.", "The change that spin–orbit coupling makes to the gap is from HSE06 made self-consistent with it.", "Coordinates of k are in the reciprocal axes of the conventional cell.", "The remaining notes are on the crystal's structure and ground state.", "r²SCAN puts the magnetic metals Cr, Fe and Co too low in energy beside many of their compounds, so one that has been made can seem unstable, most of all where that element is among its competing phases."], "structure": {"cell": {"a": 6.181, "c": 12.339}, "sites": [["Hf", "8d", 0.2431, 0.25, 0.125], ["Fe", "4a", 0, 0, 0], ["Ni", "4b", 0, 0, 0.5], ["Bi", "8d", 0.7517, 0.25, 0.125]], "relaxed_in": "r²SCAN", "starting_structure": "a calculated one from the Open Quantum Materials Database"}, "values": {"band_gap_eV": 0.95, "gap_type": "indirect", "valence_top_at": "zone-boundary point k = (0.5, 0.5, 0)", "conduction_bottom_at": "near k = (0, 0, 0.74)", "least_direct_gap_eV": 1.33, "least_direct_gap_at": "Γ", "band_gap_with_spin_orbit_eV": 0.9, "least_direct_gap_with_spin_orbit_eV": 1.28}, "ground_state": {"method": "r²SCAN", "program": "dft", "energy_above_hull_meV_per_atom": 69, "band_gap_eV": 0.71, "band_gap_with_spin_orbit_eV": 0.69, "magnetic_order": "none"}, "run_times": {"this_property": ["HSE06 single point with band energies, 2 runs (12 atoms): 19 s (16 k-points, bands at 1 k-point) and 71 s (75 k-points, bands at 6 k-points) on 16 vCPUs (AMD EPYC).", "HSE06+SOC single point with band energies (12 atoms, 16 k-points, bands at 1 k-point): 86 s on 32 vCPUs (Intel Xeon).", "Together these used 70 vCPU-minutes."]}}